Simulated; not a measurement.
{"formula": "Mg4Ni", "space_group": "I4/m", "property": "surface energy and work function", "of": {"face": "(3 1 0)", "termination": "Mg, with Mg at 2.03 Å beneath it as cut"}, "method": {"name": "r²SCAN on a slab", "program": "dft", "known_error": "In our r²SCAN tests, work functions were 0.2 eV too low on average and up to 0.7 (37 faces of 16 crystals), and five elements' mean surface energies within 21% of measurement; compounds' are untested."}, "notes": ["The surface stress is rough: in our test on one face of a metal, it went from 0.8 to 1.9 N/m with the mesh and the thickness.", "The cut isn't flat, but goes round some atoms.", "The cut breaks 46.9 Mg–Mg (3.10 to 3.11 Å) bonds per nm², for the two new faces together.", "The slab is bare and stoichiometric. A learned potential (PET-OMat) chose its cut and starting positions, from which r²SCAN relaxed it. A reconstruction may have been missed, and no other thickness was tried."], "structure": {"cell": {"a": 7.66, "c": 3.168}, "sites": [["Mg", "8h", 0.2334, 0.4237, 0], ["Ni", "2a", 0, 0, 0]], "relaxed_in": "r²SCAN", "starting_structure": "a calculated one from the Alexandria database", "slab": {"atoms": 30, "thickness_A": 14.5, "surface_cell": {"a": 3.17, "b": 12.21, "gamma": 82.5}}}, "values": {"surface_energy_J_per_m2": 0.93, "work_function_eV": 3.3, "tensile_surface_stress_averaged_over_directions_N_per_m": 1.1, "outer_atoms_move_out_from_slab_middle_A": {"Mg": -0.14}}, "ground_state": {"method": "r²SCAN", "program": "dft", "energy_above_hull_meV_per_atom": 21, "magnetic_order": "none"}, "notes_on_the_results": {"notes": ["Another cut of this face gives 0.87 J/m²."]}, "run_times": {"this_property": ["The learned potential PET-OMat, first guess at the structure, which DFT may not use (5 atoms): 14 s on 4 vCPUs (Intel Xeon).", "The learned potential PET-OMat, screening and relaxations of candidate slabs, 3 runs (at most 112 atoms): from 30 s (1 face) to 2.8 min (13 faces) on 16 vCPUs (AMD EPYC), summing to 3.9 min.", "r²SCAN relaxation in a fixed cell, 4 runs (cell with vacuum): from 9 s (15 atoms, 84 k-points, 3 steps) to 81 s (30 atoms, 36 k-points, 4 steps) on 16 vCPUs, summing to 2.4 min.", "r²SCAN single point, 4 runs (cell with vacuum): from 24 s (15 atoms, 180 k-points) to 45 s (20 atoms, 144 k-points) on 16 vCPUs, summing to 2.4 min.", "r²SCAN single point, 3 runs (5 atoms): from 91 s (2,160 k-points) to 1.7 min (2,448 k-points) on 4 vCPUs (Intel Xeon), summing to 4.9 min.", "Together these used 2.7 vCPU-hours.", "These runs were for 4 cuts of its faces together."]}}